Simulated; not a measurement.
{"material": "amorphous SiO₂/largely crystalline HfO₂ with an oxide layer of 75% Nd and 25% Dy", "family": "dipole layers between amorphous silica and largely crystalline hafnia", "design": {"dopant": "Dy", "codopant": "Nd", "share": 75}, "added_cations_1e14_per_cm2": {"Dy": 1.81, "Nd": 5.44}, "method": "Learned potentials made this structure. NEP89 quenched the two films, and PET-MAD relaxed them, and then, with every mass set to 25 u, melted the middle of the stack at 5000 K, held it at 3200 K for 4.5 ps, cooled it to 1400 K in 9 ps and then to 100 K, and relaxed it. r²SCAN in our DFT code at 500 eV (PAW, Γ point, dipole correction) then relaxed it for up to 12 steps, towards 0.12 eV/Å. Atoms tagged 0 stayed where the potentials put them, and those tagged 2 moved as one body. The undoped stacks' and crystalline oxides' values were calculated beforehand in our DFT code, with the same PAW files. A threshold shift is the vacuum step of a blank, which is the same stack with a layer of HfO₂, less this stack's. The learned potential is poor for open 4f shells, so it melted Y in place of Dy, and only the DFT relaxation tells the two apart. There Dy is trivalent, with its 4f electrons held in the core, so their levels are left out of the gap. The learned potential is poor for open 4f shells, so it melted La in place of Nd, and only the DFT relaxation tells the two apart. There Nd is trivalent, with its 4f electrons held in the core, so their levels are left out of the gap.", "check_against_measurements": "This method missed its check: for six elements, differences between mean shifts were 0.32 V off, where 0.25 was allowed and predicting no change gives 0.44. That supports a large change's direction, and not its size. The other quantities are unchecked. Measured with Dy alone, in other stacks: about −0.25 V from a 1 nm cap, of which an unknown share reached the interface (Van Elshocht et al., Journal of Vacuum Science and Technology B 27, 209, 2009). No measured shift was compared for Nd.", "limits": "There is no silicon channel, gate metal or fixed charge, and the layer was put at the interface by hand. The potentials have no explicit long-range electrostatics. PET-MAD's energies favour large dipoles more than r²SCAN's do, so it probably exaggerates differences between layers. The slab's free faces can set its gap. The melt's height is fixed by an assumed volume for each oxide, which the added thickness mostly repeats.", "note": "This is one small glass. Its step scatters from glass to glass by 0.6 to 1.2 V, depending on the layer, so only the mean of many is a prediction. A state's shares are as our DFT code divides it among the atoms, and another division would give other shares.", "caution": "Some of these results are doubtful; see the notes after them.", "zero_of_the_shifts": "The blank only adds HfO₂ to HfO₂, which should shift nothing, yet its vacuum step lies 0.26 ± 0.05 V from that of the stack with no layer, for an unknown cause. So the zero of these shifts is unsure by about that much, and those from the blank were mostly more negative than the measured ones.", "threshold_shift_of_all_cells_V": {"mean": -0.584, "standard_error": 0.072, "cells": 128, "mean_from_the_stack_with_no_layer": -0.319}, "r2SCAN": {"vacuum_step_hafnia_less_silica_eV": -0.689, "slab_gap_eV": 4.124, "highest_filled_state_shares": {"O": 0.95, "Si": 0.02, "Hf": 0.02, "Dy": 0.0, "Nd": 0.02}, "lowest_empty_state_shares": {"O": 0.48, "Si": 0.0, "Hf": 0.48, "Dy": 0.01, "Nd": 0.03}, "threshold_shift_V": -0.938, "largest_force_left_eV_per_angstrom": 0.084, "dopants": {"Dy": {"effective_coordination_number": 5.44, "oxygen_bond_angstrom": 2.24, "share_of_its_oxygens_on_Si": 0.09, "share_of_its_oxygens_on_Hf": 0.82}, "Nd": {"effective_coordination_number": 5.33, "oxygen_bond_angstrom": 2.375, "share_of_its_oxygens_on_Si": 0.55, "share_of_its_oxygens_on_Hf": 0.41}}, "Si_O_Si_bridges": 42, "oxygens_on_one_Si": 12, "O_O_bonds": 0}, "structure_from_the_learned_potentials": {"cell_angstrom": [10.5, 10.5, 30.0], "elements": "O O O Si O Si Si Si O O O O O O Si O Si Si O O O O O O Si O Si O O Si Si Si O Si O O O Si Si O O O O O O O O Si O O O Si O Si O O O O O O Si O Si O Si O Si O Si O Si O O O O O O O Hf O O O O O O Hf Hf Hf O Hf O Hf O O Hf O O O O O O O O O O Hf O O Hf O O O O Hf O Hf Hf O O O O Hf O Hf O O Hf O O O Hf Hf O O Hf Hf Hf Hf O Hf Hf O O Hf Dy Nd O Dy O O O O O O O O Nd Nd Nd Nd O O Nd O", "tags": "10100011111111100111100011000101010111110011101110101110000000100111000011211211212212221111122212121121122211221111222221211221111121222221222111111111111111111111", "positions_angstrom": [[6.167, 7.301, 11.604], [4.009, 0.845, 6.052], [0.753, 2.637, 18.947], [4.506, 9.771, 6.167], [3.148, 3.468, 6.52], [2.521, 4.906, 7.116], [2.995, 4.962, 10.061], [9.099, 2.957, 9.554], [5.022, 9.159, 12.773], [1.42, 1.588, 12.165], [9.852, 2.294, 13.489], [0.996, 8.115, 10.379], [1.643, 5.426, 10.802], [8.519, 7.743, 14.846], [8.814, 8.974, 15.857], [4.399, 2.02, 8.412], [7.486, 9.611, 6.359], [4.096, 2.223, 10.021], [10.239, 8.849, 12.57], [3.579, 0.901, 10.792], [7.557, 9.48, 12.331], [7.993, 0.663, 6.217], [10.472, 0.589, 6.602], [8.596, 8.468, 5.944], [6.16, 8.961, 11.681], [6.56, 5.096, 10.198], [9.773, 7.464, 6.5], [3.448, 8.718, 5.456], [9.188, 4.302, 8.63], [2.76, 0.694, 12.195], [3.411, 1.947, 7.115], [6.58, 3.894, 14.177], [0.634, 7.739, 5.611], [10.328, 1.904, 12.02], [2.069, 1.305, 7.773], [2.274, 9.644, 12.201], [2.77, 4.953, 13.201], [9.048, 9.574, 11.718], [1.482, 5.58, 12.439], [7.754, 2.841, 10.392], [2.666, 6.396, 6.408], [0.243, 10.16, 8.997], [8.976, 8.773, 10.288], [2.97, 3.364, 10.217], [3.548, 1.082, 13.547], [9.349, 5.873, 6.427], [5.915, 9.644, 10.216], [1.198, 8.491, 11.947], [1.865, 7.218, 12.699], [8.902, 1.745, 8.496], [5.313, 2.816, 10.907], [9.834, 4.478, 7.141], [4.174, 5.87, 10.784], [6.634, 3.714, 11.071], [10.258, 2.868, 10.679], [1.863, 9.152, 7.296], [10.144, 7.732, 8.077], [6.03, 9.548, 5.586], [9.42, 3.087, 6.336], [0.948, 4.583, 7.29], [9.185, 1.55, 6.895], [3.348, 5.159, 8.473], [5.655, 6.404, 10.343], [7.209, 9.273, 7.921], [2.166, 7.961, 6.182], [7.001, 4.024, 12.601], [10.324, 8.648, 9.388], [10.33, 9.641, 15.625], [1.078, 0.036, 7.658], [4.611, 9.432, 7.765], [5.838, 8.989, 8.719], [5.655, 7.423, 9.108], [2.995, 6.106, 18.604], [0.547, 6.138, 18.823], [1.594, 4.373, 24.492], [10.173, 4.507, 17.137], [2.551, 8.99, 18.398], [4.033, 0.864, 24.542], [9.9, 4.328, 19.11], [2.88, 7.831, 20.679], [1.629, 2.626, 22.535], [1.326, 6.646, 15.906], [1.593, 0.873, 24.488], [6.846, 7.868, 24.492], [8.943, 8.187, 17.332], [5.47, 4.367, 23.018], [0.222, 4.37, 23.016], [8.139, 6.116, 24.116], [0.465, 4.483, 20.876], [6.812, 2.544, 20.335], [3.798, 8.487, 15.265], [1.837, 6.037, 20.439], [2.303, 0.51, 16.611], [4.036, 4.366, 24.542], [5.47, 0.865, 23.019], [9.283, 0.869, 24.544], [5.059, 1.015, 16.778], [1.631, 9.618, 22.534], [9.48, 0.593, 11.517], [9.286, 4.368, 24.542], [9.427, 1.573, 17.267], [0.353, 7.75, 20.854], [9.602, 2.621, 22.726], [3.053, 4.33, 20.41], [8.774, 2.895, 19.971], [8.137, 9.616, 24.118], [9.607, 9.621, 22.728], [4.354, 2.616, 22.729], [9.565, 7.672, 19.118], [8.004, 8.013, 20.247], [6.88, 6.119, 22.533], [9.605, 6.118, 22.723], [7.788, 4.101, 15.218], [1.682, 5.121, 17.004], [8.477, 5.725, 19.354], [4.411, 4.339, 18.745], [8.136, 2.618, 24.119], [4.355, 9.615, 22.726], [6.882, 9.612, 22.535], [6.845, 4.37, 24.489], [1.595, 7.867, 24.486], [3.658, 0.511, 18.103], [1.631, 6.115, 22.53], [9.718, 1.103, 19.168], [7.733, 0.779, 19.283], [4.356, 6.116, 22.726], [0.219, 0.872, 23.019], [5.648, 1.04, 20.926], [2.855, 0.516, 20.127], [3.55, 2.44, 18.84], [1.562, 9.488, 20.357], [2.114, 2.438, 20.388], [9.287, 7.866, 24.538], [0.459, 0.888, 20.898], [0.222, 7.867, 23.014], [5.474, 7.865, 23.019], [2.886, 6.115, 24.114], [2.885, 2.618, 24.117], [4.035, 7.865, 24.542], [6.828, 6.242, 20.39], [2.887, 9.614, 24.116], [6.879, 2.616, 22.536], [6.842, 0.867, 24.489], [4.168, 7.761, 19.158], [1.826, 8.824, 16.276], [3.607, 3.281, 14.711], [6.164, 3.214, 18.536], [6.596, 9.702, 20.243], [0.033, 5.33, 12.991], [5.978, 2.415, 14.562], [10.421, 9.638, 19.085], [5.494, 7.785, 20.843], [5.359, 4.978, 14.348], [5.065, 9.494, 18.668], [3.684, 4.393, 16.894], [5.918, 4.381, 20.844], [9.508, 5.724, 14.979], [0.344, 1.623, 15.494], [4.207, 6.932, 13.628], [7.188, 2.01, 16.743], [1.541, 3.663, 15.582], [7.629, 10.126, 15.798], [5.316, 10.313, 14.801], [5.543, 6.186, 18.83]]}, "structure_after_r2SCAN": {"cell_angstrom": [10.5, 10.5, 30.0], "elements": "O O O Si O Si Si Si O O O O O O Si O Si Si O O O O O O Si O Si O O Si Si Si O Si O O O Si Si O O O O O O O O Si O O O Si O Si O O O O O O Si O Si O Si O Si O Si O Si O O O O O O O Hf O O O O O O Hf Hf Hf O Hf O Hf O O Hf O O O O O O O O O O Hf O O Hf O O O O Hf O Hf Hf O O O O Hf O Hf O O Hf O O O Hf Hf O O Hf Hf Hf Hf O Hf Hf O O Hf Dy Nd O Dy O O O O O O O O Nd Nd Nd Nd O O Nd O", "tags": "10100011111111100111100011000101010111110011101110101110000000100111000011211211212212221111122212121121122211221111222221211221111121222221222111111111111111111111", "positions_angstrom": [[6.293, 7.249, 11.552], [4.009, 0.845, 6.052], [0.241, 2.942, 18.605], [4.506, 9.771, 6.167], [3.148, 3.468, 6.52], [2.521, 4.906, 7.116], [3.003, 5.024, 10.072], [9.143, 2.959, 9.539], [4.974, 9.008, 12.76], [1.315, 1.654, 12.357], [9.568, 2.465, 13.275], [0.987, 8.131, 10.343], [1.587, 5.433, 10.716], [8.136, 7.927, 14.575], [8.399, 9.191, 15.556], [4.399, 2.02, 8.412], [7.486, 9.611, 6.359], [4.1, 2.203, 10.02], [10.168, 8.788, 12.536], [3.379, 0.931, 10.715], [7.512, 9.539, 12.279], [7.993, 0.663, 6.217], [10.472, 0.589, 6.602], [8.596, 8.468, 5.944], [6.148, 8.899, 11.683], [6.375, 4.996, 10.043], [9.773, 7.464, 6.5], [3.448, 8.718, 5.456], [9.188, 4.302, 8.63], [2.643, 0.749, 12.163], [3.411, 1.947, 7.115], [6.334, 4.021, 14.044], [0.634, 7.739, 5.611], [10.253, 1.936, 11.95], [2.069, 1.305, 7.773], [2.159, 9.698, 12.218], [2.583, 4.944, 13.148], [9.004, 9.568, 11.686], [1.343, 5.601, 12.347], [7.886, 2.929, 10.502], [2.666, 6.396, 6.408], [0.243, 10.16, 8.997], [8.941, 8.772, 10.252], [3.114, 3.444, 10.32], [3.543, 1.153, 13.42], [9.349, 5.873, 6.427], [5.86, 9.622, 10.229], [1.138, 8.507, 11.908], [1.816, 7.224, 12.619], [8.902, 1.745, 8.496], [5.431, 2.584, 10.845], [9.834, 4.478, 7.141], [4.123, 5.998, 10.809], [6.597, 3.687, 10.999], [10.385, 2.798, 10.554], [1.863, 9.152, 7.296], [10.144, 7.732, 8.077], [6.03, 9.548, 5.586], [9.42, 3.087, 6.336], [0.948, 4.583, 7.29], [9.185, 1.55, 6.895], [3.348, 5.159, 8.473], [5.646, 6.396, 10.33], [7.209, 9.273, 7.921], [2.166, 7.961, 6.182], [6.81, 4.21, 12.498], [10.297, 8.658, 9.378], [9.881, 9.908, 15.317], [1.078, 0.036, 7.658], [4.611, 9.432, 7.765], [5.838, 8.989, 8.719], [5.655, 7.423, 9.108], [2.501, 6.388, 18.27], [0.051, 6.448, 18.499], [1.066, 4.703, 24.143], [9.766, 4.808, 16.772], [2.017, 9.291, 18.057], [3.505, 1.194, 24.193], [9.407, 4.644, 18.743], [2.371, 8.145, 20.316], [1.101, 2.956, 22.186], [0.866, 6.835, 15.55], [1.065, 1.203, 24.139], [6.317, 8.197, 24.144], [8.522, 8.434, 17.031], [4.942, 4.697, 22.67], [-0.306, 4.699, 22.667], [7.61, 6.446, 23.767], [-0.049, 4.79, 20.525], [6.322, 2.867, 19.998], [3.443, 8.582, 15.18], [1.335, 6.343, 20.103], [1.845, 0.738, 16.209], [3.507, 4.696, 24.194], [4.942, 1.195, 22.671], [8.755, 1.198, 24.195], [4.528, 1.359, 16.435], [1.103, 9.947, 22.185], [9.526, 0.556, 11.467], [8.758, 4.698, 24.193], [8.949, 1.846, 16.968], [-0.152, 8.072, 20.53], [9.074, 2.95, 22.377], [2.551, 4.641, 20.087], [8.272, 3.218, 19.624], [7.609, 9.945, 23.769], [9.079, 9.951, 22.38], [3.826, 2.945, 22.38], [9.069, 7.96, 18.826], [7.469, 8.334, 19.899], [6.352, 6.448, 22.184], [9.077, 6.448, 22.374], [7.523, 4.251, 15.104], [1.288, 5.341, 16.672], [7.978, 6.029, 19.037], [3.959, 4.641, 18.442], [7.608, 2.948, 23.77], [3.827, 9.944, 22.377], [6.353, 9.942, 22.186], [6.317, 4.7, 24.14], [1.067, 8.196, 24.137], [3.133, 0.823, 17.75], [1.103, 6.444, 22.181], [9.207, 1.409, 18.859], [7.213, 1.098, 18.941], [3.827, 6.445, 22.377], [-0.309, 1.201, 22.67], [5.127, 1.374, 20.578], [2.334, 0.838, 19.774], [3.006, 2.771, 18.457], [1.056, 9.806, 20.014], [1.595, 2.767, 20.041], [8.759, 8.196, 24.19], [-0.045, 1.22, 20.568], [-0.306, 8.197, 22.665], [4.945, 8.195, 22.67], [2.358, 6.445, 23.766], [2.357, 2.947, 23.768], [3.507, 8.195, 24.194], [6.319, 6.575, 20.038], [2.358, 9.944, 23.768], [6.351, 2.946, 22.187], [6.314, 1.196, 24.14], [3.657, 8.065, 18.788], [1.367, 9.03, 15.942], [3.382, 3.312, 14.657], [5.678, 3.492, 18.193], [6.058, 10.022, 19.9], [-0.153, 5.46, 12.804], [5.754, 2.54, 14.374], [9.9, 9.95, 18.786], [4.96, 8.108, 20.486], [5.085, 5.046, 14.246], [4.542, 9.814, 18.308], [3.35, 4.752, 16.563], [5.392, 4.7, 20.48], [9.159, 5.922, 14.68], [-0.067, 1.878, 15.296], [3.98, 6.952, 13.621], [6.738, 2.211, 16.504], [1.252, 3.754, 15.43], [7.18, 10.312, 15.556], [4.961, 10.315, 14.718], [5.059, 6.516, 18.479]]}, "notes_on_the_results": {"known_limit": "Where our DFT code holds a lanthanide's 4f shell in the core, it uses pslibrary's PAW files with an added f projector. That projector was set by agreement with VASP, so a repeat in VASP isn't wholly independent. "}, "run_times": ["melt and quench of 2 cells with the learned potential PET-MAD, 64 runs (164 atoms): 2,217 to 6,336 s each on 4 vCPUs (AMD EPYC, Intel Xeon).", "r²SCAN relaxation in our DFT code, 128 runs (164 atoms): 153 to 1,060 s each on 16 vCPUs (AMD EPYC, Intel Xeon).", "HSE06 single point in our DFT code, 4 runs (164 atoms): 430 to 1,171 s each on 16 vCPUs (AMD EPYC, Intel Xeon)."]}